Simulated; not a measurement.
{"material": "La3TlC", "space_group": "Pm-3m (221)", "method": "Plane-wave PAW DFT in our DFT code, on a perfect, fully ordered crystal, which may really be disordered, or stable only at another pressure or temperature. The main method, r²SCAN, relaxed it at 0 K within its space group, and searched its primitive cell for a lower electronic or magnetic state. Its Fermi surface is in r²SCAN, PBEsol, LAK (the meta-GGA of Lebeda, Aschebrock and Kümmel), HSE06 and r²SCAN with spin–orbit coupling, all from that structure and any moments, with no further search. Spin–orbit coupling is left out unless it's named. The interpolated bands were cut into sheets at a row of energies, for a thermal mean at 295 K, and Chambers's formula was summed over the electrons' semiclassical orbits on them, without magnetic breakdown. Except in any section on phonons, the scattering isn't calculated. Every state is assumed to have either the same mean free path λ or the same relaxation time, whose size then cancels from the weak-field Hall coefficient. In r²SCAN, LAK, HSE06 and r²SCAN with spin–orbit coupling the sheets are the program's coarser ones, since the run with the usual ones failed. The Hall tensors for assumed scattering in r²SCAN, LAK, HSE06 and r²SCAN with spin–orbit coupling, at 295 K, and any bands' parts of them, come instead from further runs, in which our own code summed the weak-field limit of Chambers's formula over the sheets' triangles, with no orbits. Those sheets were cut at the usual accuracy, though in HSE06 without the program's optional refinement.", "definitions": "The Hall tensor R is that of E = (R B) × J, and is negative for electrons. Its mean is a third of its trace. The Hall density is 1/|eR|, from that mean, and counts the carriers only for a single round pocket. ρλ is the resistivity times an equal path, and its mean is that of the mean conductivity. The Hall mobility is the size of the mean R over the mean resistivity, so in an anisotropic metal it mixes directions. It's left out where the anisotropy is extreme, or puts it above the mobility for every choice of axes. The ballistic conductance is per area of the named plane. x lies along a, y in the plane of a and b, and z at right angles to both.", "tests": "Our tests, as shares of a Hall tensor's largest component (or of 0.5e-10 m³/C, if that is more), for assumed scattering: in the main method, finer meshes and sheets moved about 4,000 metals' tensors at 0 K by a median 0.3%, about one in 100 by over 10%, and the worst by 56%. Our own sum over the triangles stands in for the orbits where the usual sheets failed, where ρλ differs over tenfold between directions, or where the tensors at 0 and 295 K lie very far apart. In PBEsol, VASP with BoltzTraP2 repeated 131 cells of up to 8 atoms within a median 2.5% for equal paths and 5% for equal times, though a tenth were over about 20% off, and the worst 73%. The finer settings moved the mean transverse magnetoresistance at 100 T nm by a median 0.3% of itself and up to 20%, where it's over 0.001%. HSE06's k-mesh is twice as coarse as the others', and neither it nor the phonons' meshes were tested.", "lab_check": "Our Hall coefficients missed their lab check, which was fixed beforehand for equal paths. In 15 nonmagnetic compounds at room temperature, two of them silicides and none an aluminide, the main method's differed from the measured ones by a median 59%, with one sign wrong, and 5 of 14 elements' signs were wrong too. For equal times the compounds' differed by 57%, with no sign wrong. With the phonons' own scattering they differed by 39%, with no sign wrong, in the 14 that gave a value. Most of the measurements are of films or were read off figures, and three doubtful ones were left out. Other studies of three of our worst misses, which we looked for only afterwards, differ from those used by up to tenfold and lie nearer to ours, so these figures may overstate our errors up to twofold.", "series": ["Crystals in Pm-3m with 1 C, 1 Tl and 3 X in the primitive cell: Hall coefficients", "Crystals in Pm-3m with 1 C, 3 La and 1 X in the primitive cell: Hall coefficients"], "doubts": ["Some of these results are doubtful; see the notes after them."], "with_the_phonons'_scattering": "Its phonons weren't calculated, so its stability is unchecked too.", "Hall_coefficient_at_295_K_for_assumed_scattering_1e-10_m3_C": {"r²SCAN": {"equal_mean_free_paths": 7.11, "equal_relaxation_times": 13.0}, "PBEsol": {"equal_mean_free_paths": 4.97, "equal_relaxation_times": 7.85}, "LAK": {"equal_mean_free_paths": 6.57, "equal_relaxation_times": 15.5}, "HSE06": {"equal_mean_free_paths": 7.36, "equal_relaxation_times": 17.5}, "r²SCAN with spin–orbit coupling": {"equal_mean_free_paths": 4.71, "equal_relaxation_times": 6.11}}, "its_mean_for_equal_paths": {"sign": "All 5 methods with a value have it positive, though they share that assumption.", "range_across_methods_1e-10_m3_C": 2.65, "as_percent_of_their_mean_size": 43.0}, "from_that_mean": {"r²SCAN": {"sign": "as of holes", "Hall_density_1e22_per_cm3": 0.878, "Hall_density_per_atom": 0.254, "Hall_mobility_for_each_nm_of_path_cm2_V_s": 2.05}, "PBEsol": {"sign": "as of holes", "Hall_density_1e22_per_cm3": 1.26, "Hall_density_per_atom": 0.363, "Hall_mobility_for_each_nm_of_path_cm2_V_s": 2.0}, "LAK": {"sign": "as of holes", "Hall_density_1e22_per_cm3": 0.95, "Hall_density_per_atom": 0.275, "Hall_mobility_for_each_nm_of_path_cm2_V_s": 1.57}, "HSE06": {"sign": "as of holes", "Hall_density_1e22_per_cm3": 0.848, "Hall_density_per_atom": 0.245, "Hall_mobility_for_each_nm_of_path_cm2_V_s": 1.49}, "r²SCAN with spin–orbit coupling": {"sign": "as of holes", "Hall_density_1e22_per_cm3": 1.32, "Hall_density_per_atom": 0.382, "Hall_mobility_for_each_nm_of_path_cm2_V_s": 1.3}}, "by_band_in_r²SCAN_for_equal_paths": {"about": "The bands near the Fermi level, upwards in energy, but for those with next to no part. Two that a screw axis sticks together on a face of the zone count as one.", "bands": [{"percent_of_the_conductivity": 3.6, "part_of_the_mean_Hall_coefficient_1e-10_m3_C": 1.73}, {"percent_of_the_conductivity": 7.1, "part_of_the_mean_Hall_coefficient_1e-10_m3_C": 2.92}, {"percent_of_the_conductivity": 34.1, "part_of_the_mean_Hall_coefficient_1e-10_m3_C": 13.8}, {"percent_of_the_conductivity": 50.3, "part_of_the_mean_Hall_coefficient_1e-10_m3_C": -6.96}, {"percent_of_the_conductivity": 4.8, "part_of_the_mean_Hall_coefficient_1e-10_m3_C": -4.44}]}, "magnetoresistance": {"about": "The rise of the resistivity in a field, in % and to no finer than 0.001, for equal paths. It depends only on the field times the path. A mean is over fields and currents along x, y and z. These values have no lab check.", "transverse_mean": {"r²SCAN": {"100 T nm": 5.4, "1000 T nm": 110.0}, "PBEsol": {"100 T nm": 3.7, "1000 T nm": 77.0}, "LAK": {"100 T nm": 6.6, "1000 T nm": 120.0}, "HSE06": {"100 T nm": 6.1, "1000 T nm": 130.0}, "r²SCAN with spin–orbit coupling": {"100 T nm": 3.8, "1000 T nm": 80.0}}, "longitudinal_mean": {"r²SCAN": {"100 T nm": 2.7, "1000 T nm": 23.0}, "PBEsol": {"100 T nm": 1.8, "1000 T nm": 18.0}, "LAK": {"100 T nm": 3.1, "1000 T nm": 26.0}, "HSE06": {"100 T nm": 2.9, "1000 T nm": 24.0}, "r²SCAN with spin–orbit coupling": {"100 T nm": 1.6, "1000 T nm": 16.0}}}, "Fermi_surface": {"r²SCAN": {"rho_lambda_1e-16_ohm_m2": 34.6, "mean_speed_1e5_m_s": 3.34, "ballistic_conductance_1e15_S_m2": {"(001)": 0.216, "(110)": 0.217, "(111)": 0.219}}, "PBEsol": {"rho_lambda_1e-16_ohm_m2": 24.8, "mean_speed_1e5_m_s": 3.64, "ballistic_conductance_1e15_S_m2": {"(001)": 0.297, "(110)": 0.304, "(111)": 0.308}}, "LAK": {"rho_lambda_1e-16_ohm_m2": 41.8, "mean_speed_1e5_m_s": 3.15, "ballistic_conductance_1e15_S_m2": {"(001)": 0.18, "(110)": 0.179, "(111)": 0.181}}, "HSE06": {"rho_lambda_1e-16_ohm_m2": 49.3, "mean_speed_1e5_m_s": 3.37, "ballistic_conductance_1e15_S_m2": {"(001)": 0.153, "(110)": 0.152, "(111)": 0.153}}, "r²SCAN with spin–orbit coupling": {"rho_lambda_1e-16_ohm_m2": 36.4, "mean_speed_1e5_m_s": 3.21, "ballistic_conductance_1e15_S_m2": {"(001)": 0.204, "(110)": 0.206, "(111)": 0.209}}}, "at_0_K": {"Hall_coefficient_1e-10_m3_C": {"r²SCAN": {"equal_mean_free_paths": 3.64, "equal_relaxation_times": 11.6}, "LAK": {"equal_mean_free_paths": 9.65, "equal_relaxation_times": 15.8}, "HSE06": {"equal_mean_free_paths": 10.7, "equal_relaxation_times": 19.8}}, "largest_change_of_a_component_with_finer_meshes_and_sheets_in_r²SCAN": {"equal_mean_free_paths": {"1e-10_m3_C": 0.11, "percent_of_the_largest_component": 3.0}, "equal_relaxation_times": {"1e-10_m3_C": 0.042, "percent_of_the_largest_component": 0.4}}}, "copper_calculated_likewise": {"Hall_coefficient_at_295_K_1e-10_m3_C": {"with_the_phonons'_scattering": {"r²SCAN": -0.399, "PBEsol": -0.389, "RPBE": -0.477}, "equal_mean_free_paths": {"r²SCAN": -0.357, "PBEsol": -0.358, "LAK": -0.35, "HSE06": -0.375}, "equal_relaxation_times": {"r²SCAN": -0.452, "PBEsol": -0.453, "LAK": -0.444, "HSE06": -0.472}}, "transverse_magnetoresistance_at_100_T_nm_percent": {"r²SCAN": 0.027, "PBEsol": 0.027, "LAK": 0.027, "HSE06": 0.028}}, "structure_in_r²SCAN": {"conventional_cell": {"lengths_A": [5.2468, 5.2468, 5.2468], "angles_deg": [90.0, 90.0, 90.0]}, "primitive_vectors_A": [[5.2468, 0.0, 0.0], [0.0, 5.2468, 0.0], [0.0, 0.0, 5.2468]], "fractional_sites": [["La", 0.0, 0.5, 0.5], ["La", 0.5, 0.0, 0.5], ["La", 0.5, 0.5, 0.0], ["Tl", 0.0, 0.0, 0.0], ["C", 0.5, 0.5, 0.5]]}, "notes_on_the_results": {"doubts": ["In r²SCAN its bands' parts of the mean Hall coefficient for equal paths nearly cancel, so unequal scattering could change even its sign.", "In HSE06 the Hall tensor's terms change sharply with energy, which our row of energies may not resolve, so at 295 K it may be 10% off or more."]}, "run_times": ["r²SCAN relaxation of the crystal, with a search for lower electronic states, in our DFT code (5 atoms): 51 s on 32 vCPUs (Intel Xeon).", "r²SCAN Fermi sheets at 295 K, with their orbits in a magnetic field, in our DFT code, in which at least one calculation stopped for want of memory: 29 s on 16 vCPUs (AMD EPYC).", "r²SCAN Fermi sheets at 295 K, with their orbits in a magnetic field, in our DFT code (5 atoms): 39 s on 16 vCPUs (AMD EPYC).", "r²SCAN Fermi sheets at 0 K, with their orbits in a magnetic field, in our DFT code, 2 runs (5 atoms): 13 to 29 s each on 16 vCPUs (AMD EPYC).", "PBEsol Fermi sheets at 295 K, with their orbits in a magnetic field, in our DFT code (5 atoms): 114 s on 16 vCPUs (AMD EPYC).", "LAK Fermi sheets at 295 K, with their orbits in a magnetic field, in our DFT code, in which at least one calculation stopped for want of memory: 58 s on 16 vCPUs (Intel Xeon).", "LAK Fermi sheets at 295 K, with their orbits in a magnetic field, in our DFT code (5 atoms): 43 s on 16 vCPUs (Intel Xeon).", "LAK Fermi sheets at 0 K, with their orbits in a magnetic field, in our DFT code (5 atoms): 25 s on 16 vCPUs (AMD EPYC 9755).", "HSE06 Fermi sheets at 295 K, with their orbits in a magnetic field, in our DFT code, in which at least one calculation stopped for want of memory: 36 s on 16 vCPUs (AMD EPYC).", "HSE06 Fermi sheets at 295 K, with their orbits in a magnetic field, in our DFT code (5 atoms): 26 s on 16 vCPUs (AMD EPYC).", "HSE06 Fermi sheets at 0 K, with their orbits in a magnetic field, in our DFT code (5 atoms): 63 s on 16 vCPUs (Intel Xeon).", "r²SCAN with spin–orbit coupling Fermi sheets at 295 K, with their orbits in a magnetic field, in our DFT code, in which at least one calculation stopped for want of memory: 68 s on 16 vCPUs (Intel Xeon).", "r²SCAN with spin–orbit coupling Fermi sheets at 295 K, with their orbits in a magnetic field, in our DFT code (5 atoms): 76 s on 16 vCPUs (Intel Xeon).", "r²SCAN Fermi sheets at 295 K, for the sum over their triangles, in our DFT code (5 atoms): 238 s on 16 vCPUs (Intel Xeon).", "LAK Fermi sheets at 295 K, for the sum over their triangles, in our DFT code, 2 runs (5 atoms): 74 to 123 s each on 16 vCPUs (AMD EPYC).", "HSE06 Fermi sheets at 295 K, for the sum over their triangles, in our DFT code (5 atoms): 41 s on 16 vCPUs (AMD EPYC).", "r²SCAN with spin–orbit coupling Fermi sheets at 295 K, for the sum over their triangles, in our DFT code, 2 runs (5 atoms): 48 to 156 s each on 16 vCPUs (Intel Xeon)."]}